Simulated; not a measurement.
{"property": "binding of a point defect to a dislocation", "host": "GaAs", "host_structure": "zinc-blende", "dislocation": "Frank partial of vacancy type", "burgers_vector": "1/3⟨111⟩, 3.27 Å long", "line": "⟨110⟩", "fault_plane": "{111}", "core": "Ga core", "form": "a bonding that the learned potential proposed, split or spread over 8 Å", "defect": "P in place of As", "series": ["Substitutes for As, and its vacancy, at the Frank partial of vacancy type (Ga core) in GaAs, by defect", "P in place of As at the dislocations of GaAs, by dislocation"], "definition": "The defect's energy in the perfect crystal less that at its best place found at the core, each over the same cell without it, so that a positive value means attraction. The defect is defined by the atoms added and removed, and may take any shape. The main value has the Fermi level at the middle of each method's own gap, and on each side the charge that HSE06 makes stable there, among those found. The cores' own bands keep their filling.", "cell": "A periodic cell of 616 atoms, 16.0 Å long along the line, has two straight dislocations of opposite sign, joined by a ribbon of intrinsic stacking fault. Each lies 18 Å from the nearest other, and the cell was strained to cancel its mean stress, except along the line. The two cores are chemically unlike, and can carry opposite charges, which shifts each one's electrostatic potential. One dislocation takes the defect.", "method": "Plane-wave PAW DFT in our DFT code, at 0 K, with no vibrations or spin–orbit coupling. Every run has a cutoff of 330 eV (the middle of its fade, and below the program's default for many elements), with our DFT code's larger frozen core for As, and Gaussian smearing of 0.01 eV. r²SCAN relaxed the structures, at its own lattice. The values in HSE06 and a dielectric-dependent r²SCAN hybrid (8.6% exact exchange, which is 1/ε∞ in r²SCAN) are single points on those. Each supercell's energy follows our DFT code's search for lower electronic states, magnetic ones included. The reference is a perfect supercell of 576 atoms with the same length along the line. Forces are under 0.02 eV/Å, at the k-point (¼, ¼, ¼). Charged cells have Kumagai and Oba's correction, with r²SCAN's static permittivity (a mean of 13.7), and the two cells are aligned by the potential at the atoms farthest from the cores. A charge counts only where our own test finds its carriers bound to the defect, and not spread through the cell or along a core. A carrier that only a hybrid's own relaxation would trap is missed.", "search": "At the core the learned potential PET-MAD made 61 relaxations, from unlike sites and from random leaps. At each charge of the main search another learned potential relaxed 41 starts. DFT relaxed 17 structures: the lowest of those and some sites picked for their strain or bonding, and at other charges its own lowest and some with a bond opened. The perfect crystal was searched likewise, with 3 in DFT.", "known_errors": "This kind of calculation missed its small check against measurements. In Si, r²SCAN binds neutral O 44% and neutral B 90% more strongly than measured, and neutral Au 53% more weakly, though measurements average over sites. A weaker check of sites, mostly against images of nitride alloys, passed with 9 of 10: in eight cases in GaN, AlN and diamond (four from one experiment) r²SCAN puts the solute on the observed side of the core, as its size alone would, and in GaN it picks the dislocation that gathers more Al, but not the one that gathers more Mg. Binding energies in other hosts, and the charge levels, are unchecked. In 15 repeats, a cell with 1.8 times the atoms changed r²SCAN's binding by 0.025 eV (3%) on average, and by up to 0.08 eV (20%) for a charged dopant in GaAs. In 5, a longer line changed it by 0.016 eV (1%) on average. In 29 random cases, two searches from different seeds, one twice as wide and neither with exchanges of atoms, gave main values within 0.05 eV in 25. For a vacancy and an interstitial in SiC they differed by 0.6 and 0.7 eV (19 and 66%). In 6 cases the energy at some charge differed by over 0.1 eV, so the other charges and the levels are less sure. On 67 bindings in 14 semiconductors, r²SCAN in VASP differed by 0.024 eV (2%) on average, and at most by 0.18 eV (43%), for Cu in InP. That leaves out five in which VASP ended in another spin state, and those in which it gave no value. In 58 tests of r²SCAN, PBEsol and RPBE on small cells, these settings gave forces within 0.5% of those at 600 eV with the default cores.", "charge": {"at_the_core": 0, "in_the_perfect_crystal": 0}, "binding_energy_eV": {"r²SCAN": 0.13, "HSE06": 0.13, "dielectric-dependent r²SCAN hybrid": 0.13}, "agreement": "All find attraction. They span 0.00 eV, or 0% of their mean size.", "by_charge": {"+2": {"r²SCAN at the core": "leaves holes in a band", "r²SCAN in the perfect crystal": "leaves holes in a band"}, "0": {"r²SCAN at the core": "4 Ga at 2.33–2.36 Å, 0.0 μB", "r²SCAN in the perfect crystal": "4 Ga at 2.39 Å, 0.0 μB", "binding_eV": {"r²SCAN": 0.13, "HSE06": 0.13}}, "−2": {"r²SCAN at the core": "leaves electrons in a band", "r²SCAN in the perfect crystal": "leaves electrons in a band"}}, "charge_levels": {"about": "Transitions between the charges that count, in eV above the perfect crystal's valence edge, so with no shallow, hydrogen-like ones. HSE06 has only the charges that r²SCAN makes stable, or nearly so, in or near its gap, at the core or in the crystal. The core's are given only within the window in which the clean core stays neutral, as judged by the clean array's bands and by opening a bond to trap two carriers.", "r²SCAN": {"crystal's_gap": 0.96, "in_the_perfect_crystal": "none found", "window": [0.09, 0.85], "at_the_core": "none found", "binding_eV_with_the_Fermi_level_at_the_window's_ends": [0.13, 0.13]}, "HSE06": {"crystal's_gap": 1.36, "in_the_perfect_crystal": "none found", "window": [0.1, 1.22], "at_the_core": "none found", "binding_eV_with_the_Fermi_level_at_the_window's_ends": [0.13, 0.13]}}, "by_place": {"about": "r²SCAN's binding at each unlike place that it relaxed, with the charge 0 there and in the perfect crystal.", "columns": ["x from the core's middle (Å)", "y", "the clean site's volume (% over the crystal's)", "nearest atoms", "binding (eV)"], "rows": [[-0.3, -3.7, -5.3, "4 Ga at 2.33–2.36 Å", 0.13], [-0.3, -3.8, -4.8, "4 Ga at 2.34–2.36 Å", 0.11], [-2.4, 2.6, -1.0, "4 Ga at 2.31–2.37 Å", 0.11], [14.7, -5.6, 0.1, "4 Ga at 2.39 Å", -0.01, "between the dislocations"], [-1.0, -0.5, -7.1, "5 Ga at 2.38–2.67 Å", -0.1], [-1.1, -0.6, -3.0, "5 Ga at 2.38–2.67 Å", -0.1], [5.3, 1.1, 14.7, "4 Ga at 2.44–2.56 Å", -0.25]]}, "structures_in_r²SCAN": {"about": "Of the main states. Atoms are given in Å from the guest, with z along the line, and at the core y normal to {111}. The crystal's nearest neighbours are 2.45 Å apart. A Löwdin charge depends on its basis, and suits only a comparison of the two places.", "clean_core": {"period_ang": 8.02, "in_8.02_ang_of_line": {"rings_of_3_4_5_or_7_atoms": {"4": 2, "5": 7, "7": 6}, "atoms_without_their_four_usual_neighbours": {"As bonded to 5 Ga": 2, "Ga bonded to 3 As and 1 Ga": 6}}, "shortest_and_longest_bonds_ang": {"Ga–As": [2.38, 2.72], "Ga–Ga": [2.4, 2.47]}, "least_and_greatest_bond_angle_deg": [75, 157]}, "at_the_core": {"ang_from_the_core's_middle": 3.7, "side": "level with its middle", "clean_site's_Voronoi_volume_percent_over_the_crystal's": -5.3, "clean_site's_neighbours": {"Ga": 4}, "electron's_potential_energy_at_the_clean_site_over_the_far_atoms'_eV": 0.29, "nearest_atoms": "4 Ga at 2.33–2.36 Å", "ang_off_its_site": 0.02, "host_atoms_that_moved_over_0.3_bonds": 0, "Lowdin_charge_e": -0.07, "moment_added_to_the_cell_muB": 0.0, "atoms": ["P 0.00 0.00 0.00", "Ga 0.02 -2.33 -0.01", "Ga -1.05 0.76 -1.96", "Ga -1.06 0.77 1.96", "Ga 2.00 1.25 0.01", "Ga 1.04 3.46 -0.02", "As 1.26 -2.97 -1.99", "As 1.27 -3.00 1.96", "As -0.74 3.20 2.00", "As -0.76 3.20 -2.00", "As -3.33 -0.15 -1.99", "As -3.33 -0.14 2.01", "As 0.02 -0.04 3.98", "As 0.02 -0.03 -4.00", "As 3.38 0.89 -1.98", "As 3.38 0.90 2.00", "As -2.19 -3.39 0.01", "Ga 3.40 -1.62 -2.00", "Ga 3.40 -1.61 2.00"]}, "in_the_perfect_crystal": {"nearest_atoms": "4 Ga at 2.39 Å", "ang_off_its_site": 0.0, "host_atoms_that_moved_over_0.3_bonds": 0, "Lowdin_charge_e": -0.07, "moment_added_to_the_cell_muB": 0.0, "relaxation_volume_from_the_cell's_pressure_ang3": -5.4, "atoms": ["P 0.00 0.00 0.00", "Ga 0.00 -2.39 0.00", "Ga 2.25 0.80 0.00", "Ga -1.12 0.79 -1.95", "Ga -1.13 0.80 1.95", "As -1.15 3.26 -1.99", "As -1.15 3.26 1.99", "As -3.45 0.00 -1.99", "As 1.15 -3.26 1.99", "As 2.30 3.26 0.00", "As 3.45 0.00 1.99", "As -3.45 0.00 1.99", "As 1.15 -3.26 -1.99", "As -2.30 -3.26 0.00", "As 3.45 0.00 -1.99", "As 0.00 0.00 3.99", "As 0.00 0.00 -3.99"]}}, "run_times": ["r²SCAN relaxation of the host alone in the dipole's cell, with a search for lower electronic states, in our DFT code (616 atoms): 56 s on one H200.", "a search of a defect's sites and shapes, with the learned potential PET-MAD, 2 runs (576 to 616 atoms): 249 to 354 s each on 16 vCPUs (AMD EPYC, AMD EPYC 9755).", "r²SCAN relaxation of the defect in the dipole's cell, with a search for lower electronic states, in our DFT code, 17 runs (616 atoms): 54 to 117 s each on one H100.", "relaxations with a learned potential, and not DFT, 6 runs (576 to 616 atoms): 3 to 10 s each on one shared H100.", "HSE06 single point of the defect in the dipole's cell, with a search for lower electronic states, in our DFT code (616 atoms): 120 s on one H100.", "HSE06 single point of the host alone in the dipole's cell, with a search for lower electronic states, in our DFT code (616 atoms): 108 s on one H200.", "r²SCAN relaxation of carriers that the clean core traps, in the dipole's cell, with a search for lower electronic states, in our DFT code, 2 runs (616 atoms): 59 to 102 s each on one H200.", "HSE06 single point of carriers that the clean core traps, in the dipole's cell, with a search for lower electronic states, in our DFT code (616 atoms): 102 s on one H200.", "dielectric-dependent r²SCAN hybrid single point of the defect in the dipole's cell, with a search for lower electronic states, in our DFT code (616 atoms): 155 s on one H100.", "dielectric-dependent r²SCAN hybrid single point of the host alone in the dipole's cell, with a search for lower electronic states, in our DFT code (616 atoms): 134 s on one H200.", "r²SCAN relaxation of the host alone in the perfect supercell, with a search for lower electronic states, in our DFT code (576 atoms): 41 s on one H100.", "r²SCAN relaxation of the defect in the perfect supercell, with a search for lower electronic states, in our DFT code, 3 runs (576 atoms): 44 to 58 s each on one H100.", "HSE06 single point of the defect in the perfect supercell, with a search for lower electronic states, in our DFT code (576 atoms): 99 s on one H100.", "HSE06 single point of the host alone in the perfect supercell, with a search for lower electronic states, in our DFT code (576 atoms): 87 s on one H200.", "dielectric-dependent r²SCAN hybrid single point of the defect in the perfect supercell, with a search for lower electronic states, in our DFT code (576 atoms): 128 s on one H100.", "dielectric-dependent r²SCAN hybrid single point of the host alone in the perfect supercell, with a search for lower electronic states, in our DFT code (576 atoms): 114 s on one H200."]}